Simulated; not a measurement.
{"formula": "MnFe2Co3", "space_group": "P4/mmm", "property": "plasma frequency and Fermi velocity", "method": {"name": "r²SCAN", "program": "The DFT code and BoltzTraP2 26.3.1", "known_error": "In our tests on 28 metals, its plasma frequencies missed the measured ones by 13% in the median and were mostly too high, most of all in the magnets Fe and FeSn, at 1.7 and 2.6 times the measured."}, "notes": ["BoltzTraP2 interpolated the bands from 270 irreducible k-points. The sums over the Fermi surface are at 300 K, without spin–orbit coupling. The plasma frequency is Drude's, unscreened. All electrons are taken to have one mean free path λ, which isn't calculated. Correlations that make electrons heavier are left out.", "These are the figures of the magnetic order that is given, and can change much with that order.", "The remaining notes are on the crystal's structure and ground state.", "r²SCAN puts the magnetic metals Cr, Fe and Co too low in energy beside many of their compounds, so one that has been made can seem unstable, most of all where that element is among its competing phases.", "r²SCAN can give a metal moments that are too large, or that the real one lacks, and can choose the wrong order."], "values": {"plasma_frequency_eV": 4.73, "rms_fermi_velocity_1e5_m_per_s": 8.26, "resistivity_times_mean_free_path_1e-16_ohm_m2": 19.2, "lowest_plasma_frequency_eV": 4.57, "highest_plasma_frequency_eV": 5.04, "resistivity_times_mean_free_path_along_best_axis_1e-16_ohm_m2": 17.8, "resistivity_times_mean_free_path_along_worst_axis_1e-16_ohm_m2": 20.0, "spin_polarisation_of_current_percent": 99}, "structure": {"cell": {"a": 2.841, "c": 8.556}, "sites": [["Mn", "1a", 0, 0, 0], ["Fe", "2g", 0, 0, 0.3335], ["Co", "1d", 0.5, 0.5, 0.5], ["Co", "2h", 0.5, 0.5, 0.1752]], "relaxed_in": "r²SCAN", "starting_structure": "a calculated one from the Alexandria database"}, "ground_state": {"method": "r²SCAN", "program": "dft", "energy_above_hull_meV_per_atom": 2, "magnetic_order": "ferromagnetic"}, "notes_on_the_results": {"notes": ["The plasma frequency is 4.57 eV in the ab plane and 5.04 along c, with a root mean square of 4.73.", "The resistivity times λ is 20.0 × 10⁻¹⁶ Ω m² in the ab plane and 17.8 along c, with a harmonic mean of 19.2.", "The mean plasma frequency is 4.72 eV for the majority spin and 0.34 eV for the minority spin, which add in squares. In these sums the two spins have 0.13 and 0.01 states per eV and atom, with root-mean-square velocities of 8.66 and 1.94 × 10⁵ m/s. With one relaxation time, the current's spin polarisation is 99%, in favour of the majority spin."]}, "run_times": {"this_property": ["r²SCAN single point with band energies (6 atoms, 1,152 k-points, bands at 115 k-points, spin-polarised): 29 s on 4 vCPUs (AMD EPYC).", "r²SCAN single point with band energies, 2 runs (6 atoms, 1,152 k-points, spin-polarised): 15 s (bands at 320 k-points) and 16 s (bands at 270 k-points) on 16 vCPUs (AMD EPYC).", "BoltzTraP2, band interpolation and Boltzmann transport, 2 runs (6 atoms): 18 s (11 bands, 270 irreducible k-points) and 21 s (12 bands, 115 irreducible k-points) on 4 vCPUs (AMD EPYC).", "Together these used 13 vCPU-minutes."]}}